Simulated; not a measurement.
{"title": "Sn (second layer) + Si (top layer) → Sn (top layer) + Si (second layer), on Si(001)-2×1, strained by +3.0% in its plane", "sort": "direct exchange between the top two layers", "process": "epitaxy on Si from the vapour, or its doping, pretreatment or contamination", "equation": "Sn (second layer) + Si (top layer) → Sn (top layer) + Si (second layer)", "surface": "Si(001)-2×1, strained by +3.0% in its plane: rows of dimers, eight to a cell. It is clean.", "series": [{"series": "direct exchange between the top two layers, as the dopant changes (crystal: Si; face: (001)-2×1; cover: none; strain: strained by +3.0% in its plane)", "what_changes": "the dopant", "here": "Sn"}, {"series": "direct exchange between the top two layers, as the strain changes (dopant: Sn; crystal: Si; face: (001)-2×1; cover: none)", "what_changes": "the strain", "here": "strained by +3.0% in its plane"}, {"series": "direct exchange between the top two layers, as the cover changes (dopant: Sn; crystal: Si; face: (001)-2×1; strain: strained by +3.0% in its plane)", "what_changes": "the cover", "here": "none"}], "method": {"slab": "The slab has 7 atomic layers, and was built, before its strain, at the bulk's r²SCAN+rVV10 lattice constants. Its lowest two layers are held, as is the underside's ending of H. The top's reconstruction and cover were chosen, and weren't tested against others. For this record DFT relaxed all but the 64 held atoms of the slab's 144 (SnSi₁₁₁H₃₂), in a periodic cell of 15.84 by 15.84 Å at 90° (2.51 nm²) that is 22.5 Å high.", "dft": "Plane-wave PAW DFT in our DFT code, with a cutoff of 510 eV (around which the plane waves fade out), the single k-point (0.25, 0.25), Gaussian smearing of 0.02 eV and a dipole correction. Structures were converged on r²SCAN+rVV10's own forces, to 0.03 eV/Å unless a doubt says otherwise, by our optimiser, in which a learned potential only chooses the next point. Each energy is then a single point with a search for lower electronic states, magnetic ones included. The values in HSE06-D3(BJ), rev-vdW-DF2 and RPBE are such single points on r²SCAN+rVV10's structures, and not those methods' own minima or saddles. RPBE has no dispersion term, so can put a state that dispersion binds, as it does a large adsorbed molecule, far too high.", "search": "Paths were searched with the potential PET-MAD (PET-MAD-S 1.6, learned from r²SCAN without spin), with D3(BJ) added. It relaxed 32 chains of images to 2 given ends, and found 32 paths, repeats included. DFT's path ran on past the finished exchange, to an end that was little or no lower, and that tail is left out. 3 of the lowest paths were then tried in DFT. The record gives one that runs downhill from the gas if there is one, and otherwise the lowest, preferring those without side reactions. Each saddle has a negative curvature in DFT, and was followed down on both sides. A lower path, or another reaction altogether, may exist.", "zero_point_terms": "They are harmonic, from the vibrations of 7 atoms at and around the reacting bonds, with all the others held. Each is for r²SCAN+rVV10's own states, and needn't suit a method whose value is between others.", "warnings": "The optimiser's points go through the program's interface for dynamics, which can warn of a trajectory's energy whenever the search jumps to an unrelated structure. A real change of electronic state at a given structure shows against its single point, and is then listed as a doubt."}, "known_errors": ["This sort of step hasn't been checked against measurements. Where 17 of our saddles' energies from the gas were set against experiments, mostly for small molecules on silicon and metals, r²SCAN+rVV10 was off by 0.38 eV on average (70% of their mean size), and too low in 16. On the same structures the error was 0.30 eV (55%) in rev-vdW-DF2, 0.28 eV (51%) in RPBE.", "In 94 random steps of this kind, a second search with two to four times the tries found a path more than 0.1 eV lower, or one with no barrier, in 6, where barriers averaged 1.0 eV. Six slower ones hadn't ended, and neither search can find a mechanism that wasn't among its routes.", "On our structures, mostly of non-metals, VASP's single points repeated 133 of r²SCAN+rVV10's barriers to 0.008 eV on average (1% of their mean size), and 159 reaction energies to 0.012 eV (1%). A finer k-mesh moved such values by under 0.01 eV on average (under 1%), and by 0.17 eV at most.", "Energies are electronic ones, extrapolated to no smearing, with no zero-point, thermal or entropy terms and no spin–orbit coupling. They hold for this slab and coverage, and the slab's size wasn't varied for this case."], "doubts": ["Some of these results are doubtful; see the notes after them."], "reacting_bonds": {"site_and_mechanism": "the two bonded atoms swap places directly, with no adatom or vacancy to help"}, "outcome": "4 saddles were found on the path.", "values": [{"quantity": "barrier", "definition": "The energy of saddle 3 less that of the surface before the step. It's the path's largest rise from a minimum to a later saddle.", "eV": {"r²SCAN+rVV10": 1.42, "HSE06-D3(BJ)": 1.48, "rev-vdW-DF2": 1.13, "RPBE": 1.15}, "agreement": "The slab's 3 methods with dispersion span 0.35 eV, or 25% of r²SCAN+rVV10's value.", "zero_point_term_to_add_eV": {"r²SCAN+rVV10": -0.03}}, {"quantity": "reverse barrier", "definition": "The energy of saddle 3 less that of the path's end. It's the largest such rise on the way back from the path's end.", "eV": {"r²SCAN+rVV10": 1.89, "HSE06-D3(BJ)": 1.86, "rev-vdW-DF2": 1.63, "RPBE": 1.62}, "agreement": "The slab's 3 methods with dispersion span 0.26 eV, or 14% of r²SCAN+rVV10's value.", "zero_point_term_to_add_eV": {"r²SCAN+rVV10": -0.04}}, {"quantity": "reaction energy", "definition": "The energy of the path's end less that of the surface before the step. It's negative where the step releases energy. The product is the minimum in which this path ends, and may not be the lowest.", "eV": {"r²SCAN+rVV10": -0.46, "HSE06-D3(BJ)": -0.38, "rev-vdW-DF2": -0.5, "RPBE": -0.47}, "agreement": "The slab's 3 methods with dispersion agree on the sign, and span 0.12 eV, or 26% of r²SCAN+rVV10's value. RPBE, without dispersion, has the same sign as r²SCAN+rVV10.", "zero_point_term_to_add_eV": {"r²SCAN+rVV10": 0.0}}, {"quantity": "reaction energy to the lowest product found", "definition": "The same equation's energy, to the lowest product of a separate search over sites and conformers, which was built by rule and relaxed by DFT. No path to that product was calculated. This case's series take this value. In it Sn23 is bonded to Si8, Si19 and Si7; Si7 is bonded to Si11, Si39, Si38 and Sn23.", "eV": {"r²SCAN+rVV10": -0.55, "HSE06-D3(BJ)": -0.51, "rev-vdW-DF2": -0.61, "RPBE": -0.64}, "agreement": "The slab's 3 methods with dispersion agree on the sign, and span 0.10 eV, or 18% of r²SCAN+rVV10's value. RPBE, without dispersion, has the same sign as r²SCAN+rVV10."}], "rate_constants": {"about": "log₁₀ of rates in s⁻¹ over one saddle at one site, by harmonic transition-state theory. Each takes its method's energies, and r²SCAN+rVV10's quantum vibrations of the atoms that the zero-point terms cover, with those under 50 cm⁻¹ raised to that. The spread is that of the methods with dispersion. It isn't the whole error, since tunnelling, other paths, anharmonic motion and the other atoms' entropy are left out. None is given where a barrier is too low for the theory, or from a molecule that the method binds by under 3kT. They haven't been checked against measurements, and aren't rates of growth or etching.", "tables": [{"of": "From the surface before the step over saddle 3.", "rates": [{"celsius": 400, "log10_per_second": {"r²SCAN+rVV10": 2.6, "HSE06-D3(BJ)": 2.2, "rev-vdW-DF2": 4.9, "RPBE": 4.7}, "spread_in_decades": 2.7}, {"celsius": 600, "log10_per_second": {"r²SCAN+rVV10": 5.1, "HSE06-D3(BJ)": 4.8, "rev-vdW-DF2": 6.8, "RPBE": 6.7}, "spread_in_decades": 2.0}, {"celsius": 800, "log10_per_second": {"r²SCAN+rVV10": 6.6, "HSE06-D3(BJ)": 6.4, "rev-vdW-DF2": 8.0, "RPBE": 7.9}, "spread_in_decades": 1.6}, {"celsius": 1000, "log10_per_second": {"r²SCAN+rVV10": 7.7, "HSE06-D3(BJ)": 7.4, "rev-vdW-DF2": 8.8, "RPBE": 8.7}, "spread_in_decades": 1.4}]}, {"of": "Backwards from the path's end over saddle 3.", "rates": [{"celsius": 400, "log10_per_second": {"r²SCAN+rVV10": -0.8, "HSE06-D3(BJ)": -0.6, "rev-vdW-DF2": 1.1, "RPBE": 1.2}, "spread_in_decades": 1.9}, {"celsius": 600, "log10_per_second": {"r²SCAN+rVV10": 2.4, "HSE06-D3(BJ)": 2.6, "rev-vdW-DF2": 3.9, "RPBE": 3.9}, "spread_in_decades": 1.5}, {"celsius": 800, "log10_per_second": {"r²SCAN+rVV10": 4.4, "HSE06-D3(BJ)": 4.6, "rev-vdW-DF2": 5.6, "RPBE": 5.7}, "spread_in_decades": 1.2}, {"celsius": 1000, "log10_per_second": {"r²SCAN+rVV10": 5.8, "HSE06-D3(BJ)": 5.9, "rev-vdW-DF2": 6.8, "RPBE": 6.9}, "spread_in_decades": 1.0}]}]}, "notes": ["Where two minima follow each other on the path, the saddle between them wasn't located. They can differ in conformation or in bonding.", "HSE06-D3(BJ)'s values are less sure, since the program warned of the surface before the step, saddle 1, saddle 2, saddle 3, saddle 4 and the path's end (dispersion reference change)."], "states": {"about": "All of these are r²SCAN+rVV10's, unless a key names another method. An atom's number is its place in the cell, and a bonded neighbour is any atom within about 1.3 times the sum of the covalent radii, which at a saddle can be a mere contact. Energies count from the surface before the step, with any arriving gas far away. An imaginary wavenumber is from DFT's curvature along a direction that the optimiser's model gave, so its size is a lower limit. Bader's charges are left out where their basins were doubtful, and on a slab with covalent bonds between like atoms, where their signs can mislead. Löwdin's are on another scale, and are too positive by the electrons that their orbitals miss, as their mean shows. Atoms' moments are Hirshfeld's. A slab's gap and edges are those of the whole thin slab at its k-points, surface states and underside included, so they aren't the material's own. Those points omit Γ, so they can overstate even the slab's gap, and serve only to compare states. The dipole is the whole cell's, and is positive where its positive end is on top.", "in_order": [{"state": "the surface before the step", "is": "a minimum", "energy_eV": 0.0, "bonded_neighbours_Å": {"Si11": "Si12 2.32, Si27 2.36, Sn23 2.57", "Sn23": "Si11 2.57, Si7 2.61, Si38 2.62, Si39 2.65"}, "loewdin_charges_e": {"Si11": 0.17, "Sn23": 0.19, "mean of all atoms": 0.04}, "gap_eV": {"r²SCAN+rVV10": 0.32, "HSE06-D3(BJ)": 0.68}, "band_edges_from_the_vacuum_eV": {"r²SCAN+rVV10": {"highest_filled": -5.22, "lowest_empty": -4.89}, "HSE06-D3(BJ)": {"highest_filled": -5.37, "lowest_empty": -4.69}}, "dipole_e_Å": -0.34}, {"state": "the path's start", "is": "a minimum", "energy_eV": 0.0}, {"state": "intermediate 1", "is": "a minimum", "energy_eV": 0.12}, {"state": "saddle 1", "is": "a saddle", "energy_eV": 0.69, "imaginary_wavenumber_per_cm": 49, "bonded_neighbours_Å": {"Si11": "Si12 2.37, Si27 2.43, Si39 2.47, Sn23 2.62", "Sn23": "Si7 2.60, Si11 2.62, Si38 2.72"}, "loewdin_charges_e": {"Si11": 0.01, "Sn23": 0.07, "mean of all atoms": 0.04}, "moments_muB": {"cell": 0.0, "Si12": -0.49, "Si8": 0.34, "Sn23": 0.16}, "gap_eV": {"r²SCAN+rVV10": 0.24, "HSE06-D3(BJ)": 0.5}, "dipole_e_Å": -0.22, "other_bonds_since_the_reactants": "Si11–Si39 formed, and Sn23–Si39 parted"}, {"state": "intermediate 2", "is": "a minimum", "energy_eV": 0.53, "other_bonds_since_the_reactants": "Si11–Si39, Si12–Si39 and Si15–Si43 formed, and Sn23–Si39 parted"}, {"state": "saddle 2", "is": "a saddle", "energy_eV": 0.62, "imaginary_wavenumber_per_cm": 131, "bonded_neighbours_Å": {"Si11": "Si12 2.33, Si27 2.44, Si39 2.52, Sn23 2.64", "Sn23": "Si11 2.64, Si7 2.66, Si38 2.76"}, "loewdin_charges_e": {"Si11": 0.03, "Sn23": 0.05, "mean of all atoms": 0.04}, "moments_muB": {"cell": 0.0, "Si15": 0.21, "Si16": -0.18}, "gap_eV": {"r²SCAN+rVV10": 0.29, "HSE06-D3(BJ)": 0.6}, "dipole_e_Å": -0.18, "other_bonds_since_the_reactants": "Si11–Si39 and Si12–Si39 formed, and Sn23–Si39 parted"}, {"state": "intermediate 3", "is": "a minimum", "energy_eV": 0.61, "other_bonds_since_the_reactants": "Si11–Si39 and Si12–Si39 formed, and Sn23–Si39 parted"}, {"state": "saddle 3", "is": "a saddle", "energy_eV": 1.42, "imaginary_wavenumber_per_cm": 25, "bonded_neighbours_Å": {"Si11": "Si39 2.45, Si38 2.53, Si27 2.57, Sn23 2.63", "Sn23": "Si7 2.60, Si11 2.63"}, "loewdin_charges_e": {"Si11": -0.01, "Sn23": 0.26, "mean of all atoms": 0.04}, "gap_eV": {"r²SCAN+rVV10": 0.27, "HSE06-D3(BJ)": 0.58}, "dipole_e_Å": -0.12, "other_bonds_since_the_reactants": "Si11–Si38 and Si11–Si39 formed, and Si11–Si12, Sn23–Si38 and Sn23–Si39 parted"}, {"state": "intermediate 4", "is": "a minimum", "energy_eV": 1.0, "other_bonds_since_the_reactants": "Si11–Si38, Si11–Si39, Si12–Sn23 and Si12–Si39 formed, and Si11–Si12, Sn23–Si38 and Sn23–Si39 parted"}, {"state": "intermediate 5", "is": "a minimum", "energy_eV": 0.89, "other_bonds_since_the_reactants": "Si11–Si38, Si11–Si39 and Si12–Sn23 formed, and Si11–Si12, Sn23–Si38 and Sn23–Si39 parted"}, {"state": "saddle 4", "is": "a saddle", "energy_eV": 0.96, "imaginary_wavenumber_per_cm": 103, "bonded_neighbours_Å": {"Si11": "Si39 2.40, Si38 2.45, Si7 2.74, Si27 2.91, Sn23 2.63", "Sn23": "Si11 2.63, Si7 2.77, Si12 2.84"}, "loewdin_charges_e": {"Si11": 0.01, "Sn23": 0.2, "mean of all atoms": 0.04}, "gap_eV": {"r²SCAN+rVV10": 0.26, "HSE06-D3(BJ)": 0.52}, "dipole_e_Å": -0.07, "other_bonds_since_the_reactants": "Si7–Si11, Si11–Si38, Si11–Si39, Si12–Sn23 and Si15–Si43 formed, and Si11–Si12, Sn23–Si38 and Sn23–Si39 parted"}, {"state": "the path's end", "is": "a minimum", "energy_eV": -0.46, "bonded_neighbours_Å": {"Si11": "Si39 2.37, Si7 2.38, Si38 2.42, Sn23 2.69", "Sn23": "Si12 2.67, Si27 2.68, Si11 2.69"}, "loewdin_charges_e": {"Si11": 0.01, "Sn23": 0.04, "mean of all atoms": 0.04}, "gap_eV": {"r²SCAN+rVV10": 0.27, "HSE06-D3(BJ)": 0.58}, "dipole_e_Å": -0.26, "other_bonds_since_the_reactants": "Si7–Si11, Si11–Si38, Si11–Si39, Si12–Sn23 and Sn23–Si27 formed, and Si7–Sn23, Si11–Si12, Si11–Si27, Sn23–Si38 and Sn23–Si39 parted"}]}, "structures": {"about": "Positions in Å of the reacting groups and the atoms that hold them, with the vacuum along +z. The slab is periodic in its plane, so two bonded atoms may be printed a cell apart. The minima and saddles are r²SCAN+rVV10's.", "the path's start": "Si7 8.73 3.71 15.23; Si11 9.01 8.03 14.49; Si12 11.26 7.96 15.03; Sn23 7.95 5.78 13.84; Si27 8.08 10.02 13.64; Si38 5.78 5.94 12.38; Si39 9.95 5.95 12.12", "saddle 1": "Si7 8.79 3.85 14.42; Si11 8.84 7.51 14.06; Si12 11.10 7.85 14.72; Sn23 7.08 5.75 14.87; Si27 8.09 9.74 13.49; Si38 5.81 5.89 12.47; Si39 9.96 6.24 12.25", "saddle 2": "Si7 8.83 4.05 14.39; Si11 8.73 7.48 14.10; Si12 11.02 7.78 14.43; Sn23 6.93 5.79 15.04; Si27 8.07 9.74 13.47; Si38 5.86 5.90 12.51; Si39 9.96 6.21 12.29", "saddle 3": "Si7 8.80 3.90 14.65; Si11 8.02 6.99 13.62; Si12 10.89 7.79 14.70; Sn23 7.34 5.70 15.80; Si27 7.96 9.54 13.43; Si38 5.97 6.09 12.43; Si39 9.87 6.11 12.28", "saddle 4": "Si7 8.82 4.21 14.74; Si11 8.05 6.59 13.59; Si12 11.02 7.67 14.69; Sn23 8.80 6.62 16.11; Si27 7.92 9.50 13.52; Si38 5.96 6.04 12.43; Si39 9.91 6.03 12.19", "the path's end": "Si7 8.62 3.97 14.86; Si11 8.02 5.93 13.67; Si12 10.91 7.97 14.43; Sn23 8.45 7.90 15.45; Si27 7.98 9.83 13.66; Si38 5.94 5.94 12.43; Si39 9.84 5.97 12.15"}, "notes_on_the_results": {"doubts": ["The program warned of the lowest product in HSE06-D3(BJ) (dispersion reference change).", "The single point of intermediate 4 has a force of 0.12 eV/Å, where the run that made its structure had 0.02."]}, "run_times": ["r²SCAN+rVV10 relaxation in our DFT code, with the learned potential PET-MAD choosing the steps, 6 runs (144 atoms): 65 to 180 s each on 16 vCPUs (AMD EPYC).", "r²SCAN+rVV10 single point in our DFT code, with a search for lower electronic states, 29 runs (144 atoms): 172 to 716 s each on 16 vCPUs (AMD EPYC, Intel Xeon).", "search for the step's paths with the learned potential PET-MAD and D3(BJ) (144 atoms): 5,379 s on 16 vCPUs (AMD EPYC).", "r²SCAN+rVV10 search for saddles and their ends in our DFT code, with the learned potential PET-MAD choosing the steps, 2 runs (144 atoms): 3,028 to 22,852 s each on 16 vCPUs (AMD EPYC).", "rev-vdW-DF2 single point in our DFT code, with a search for lower electronic states, 2 runs (144 atoms): 63 to 119 s each on 16 vCPUs (AMD EPYC).", "RPBE single point in our DFT code, with a search for lower electronic states, 2 runs (144 atoms): 104 to 149 s each on 16 vCPUs (AMD EPYC, Intel Xeon).", "HSE06-D3(BJ) single point in our DFT code, with a search for lower electronic states (144 atoms): 23 s on one H200.", "rev-vdW-DF2 single points on 5 structures in our DFT code, with a search for lower electronic states (144 atoms): 738 s on 16 vCPUs (AMD EPYC).", "RPBE single points on 5 structures in our DFT code, with a search for lower electronic states (144 atoms): 532 s on 16 vCPUs (AMD EPYC).", "HSE06-D3(BJ) single points on 5 structures in our DFT code, with a search for lower electronic states (144 atoms): 125 s on one H100.", "r²SCAN+rVV10 force constants by finite differences in our DFT code, 6 runs (144 atoms): 361 to 4,120 s each on 16 vCPUs (AMD EPYC).", "HSE06-D3(BJ) single point in our DFT code, with a search for lower electronic states (144 atoms): 1,358 s on 16 vCPUs (Intel Xeon)."]}